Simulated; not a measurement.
{"formula": "TiCu4Zn5", "space_group": "P4/mmm", "property": "altermagnetism and spin splitting", "method": {"name": "r²SCAN", "program": "dft", "known_error": "Its classing of a given order agreed with a second analysis for all 137 antiferromagnets in our tests, so it is as sure as the calculated order and structure."}, "notes": ["The remaining notes are on the crystal's structure and ground state.", "r²SCAN can give a metal moments that are too large, or that the real one lacks, and can choose the wrong order."], "caution": "The crystal's structure or ground state is in some doubt; see the notes after the results.", "structure": {"cell": {"a": 2.846, "c": 16.08}, "sites": [["Ti", "1a", 0, 0, 0], ["Cu", "2g", 0, 0, 0.2138], ["Cu", "2g", 0, 0, 0.405], ["Zn", "1d", 0.5, 0.5, 0.5], ["Zn", "2h", 0.5, 0.5, 0.1188], ["Zn", "2h", 0.5, 0.5, 0.3091]], "relaxed_in": "r²SCAN", "starting_structure": "a calculated one from the Alexandria database"}, "values": {"is_altermagnet": false, "largest_spin_moment_within_a_sphere_μB": 0.78}, "ground_state": {"method": "r²SCAN", "program": "dft", "energy_above_hull_meV_per_atom": 14, "magnetic_order": "antiferromagnetic", "kind_of_order_is_decided_in_this_method": false}, "notes_on_the_results": {"notes": ["In the calculated order, spins are parallel out to 15.33 Å, and opposed in all of the Ti–Ti pairs at 16.08 Å and in none at 16.10 Å. The real crystal's pattern can be another.", "It isn't an altermagnet, since a translation takes one spin's atoms to the other's, which makes the two spins' bands the same at every k-point. None of the orders that were searched is one.", "The remaining notes are on the crystal's structure and ground state.", "The magnetic order is undecided, since the lowest states are too close to rank with confidence."]}}